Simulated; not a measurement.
{"formula": "Ti6O", "space_group": "P-31m", "property": "surface energy and work function", "of": {"face": "(2 -1 -1 1)", "termination": "3 Ti, with O at 0.16 Å beneath it as cut"}, "method": {"name": "r²SCAN on a slab", "program": "dft", "known_error": "In our r²SCAN tests, work functions were 0.2 eV too low on average and up to 0.7 (37 faces of 16 crystals), and five elements' mean surface energies within 21% of measurement; compounds' are untested."}, "notes": ["The surface stress is rough: in our test on one face of a metal, it went from 0.8 to 1.9 N/m with the mesh and the thickness.", "The cut breaks 44.2 Ti–Ti (2.82 to 3.01 Å) and 4.2 Ti–O (2.09 Å) bonds per nm², for the two new faces together.", "The slab is bare and stoichiometric. A learned potential (PET-OMat) chose its cut and starting positions, from which r²SCAN relaxed it. A reconstruction may have been missed, and no other thickness was tried.", "The remaining notes are on the crystal's structure and ground state.", "A real form can lie above another if it is made at high pressure or temperature. DFT can also misrank two forms, as r²SCAN puts rutile above anatase, and hcp Co above bcc."], "structure": {"cell": {"a": 5.104, "c": 4.724}, "sites": [["Ti", "6k", 0.3305, 0, 0.2604], ["O", "1a", 0, 0, 0]], "relaxed_in": "r²SCAN", "starting_structure": "a calculated one from the Materials Project", "slab": {"atoms": 35, "thickness_A": 11.2, "surface_cell": {"a": 6.95, "b": 6.95, "gamma": 78.9}}}, "values": {"surface_energy_J_per_m2": 2.04, "work_function_eV": 3.89, "tensile_surface_stress_averaged_over_directions_N_per_m": 1.7, "outer_atoms_move_out_from_slab_middle_A": {"Ti": -0.1}}, "ground_state": {"method": "r²SCAN", "program": "dft", "energy_above_hull_meV_per_atom": 12, "magnetic_order": "none"}, "notes_on_the_results": {"notes": ["The remaining notes are on the crystal's structure and ground state.", "The crystal lies 12 meV per atom above another structure of this formula, a measured one (COD 1529015) in space group P-31c."]}, "run_times": {"this_property": ["The learned potential PET-OMat, first guess at the structure, which DFT may not use (7 atoms): 8 s on 4 vCPUs (AMD EPYC).", "The learned potential PET-OMat, screening and relaxations of candidate slabs, 3 runs (at most 112 atoms): from 34 s (1 face) to 3.6 min (13 faces) on 16 vCPUs (AMD EPYC), summing to 5.2 min.", "r²SCAN relaxation in a fixed cell, 4 runs (cell with vacuum): from 20 s (21 atoms, 64 k-points, 4 steps) to 68 s (42 atoms, 40 k-points, 6 steps) on 16 vCPUs (AMD EPYC), summing to 3.0 min.", "r²SCAN single point, 5 runs: from 27 s (21 atoms, 121 k-points, cell with vacuum) to 62 s (42 atoms, 77 k-points, cell with vacuum) on 16 vCPUs (AMD EPYC), summing to 3.5 min.", "r²SCAN single point, 3 runs (7 atoms): from 22 s (1,694 k-points) to 91 s (1,980 k-points) on 4 vCPUs (AMD EPYC), summing to 2.7 min.", "Together these used 3.3 vCPU-hours.", "These runs were for 4 cuts of its faces together."]}}